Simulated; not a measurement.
{"formula": "VSe2", "space_group": "P-3m1", "property": "the optical frequencies, with the atoms that move in each", "method": {"name": "lattice dynamics at Γ, starting from the crystal as relaxed in LAK", "program": "VASP 6.6.1", "run_in": "LAK", "as_run": ["VASP calculated the vibrations at Γ from displacements in LAK, for the relaxed crystal, in its magnetic order."], "in_general": "The harmonic frequencies at the zone centre of the primitive cell are calculated in the ground state's own method and magnetic order, for a metal or an insulator. They leave out the longitudinal shift, anharmonicity and the rest of the zone, so they can't show that a crystal is stable. Against 15 or more crystals' measurements, r²SCAN's and HSE06's highest frequency was typically 2 or 3% off, more if soft. Our DFT code gives the force constants, or VASP the forces on displaced atoms, from which our own scripts take them. The scripts impose the crystal's symmetry and the acoustic sum rule, and find the modes.", "caveats": ["The ground state's runs didn't search the filling of the open d or f shell, so a state of lower energy, perhaps with a gap, may have been missed."]}, "notes": ["VASP calculated the vibrations at Γ from displacements in LAK, for the relaxed crystal, in its magnetic order."], "structure": {"cell": {"a": 3.485, "c": 6.471}, "sites": [["V", "1a", 0, 0, 0], ["Se", "2d", "1/3", "2/3", 0.237]], "relaxed_in": "LAK", "starting_structure": "a calculated one from the Materials Project"}, "values": {"lowest_optical_vibration_at_Γ_in_cm⁻¹": 137, "highest_vibration_at_Γ_without_the_longitudinal_shift_in_cm⁻¹": 292}, "notes_on_the_results": {"notes": ["Optical vibrations at Γ in cm⁻¹, each with the element that has the largest share of its kinetic energy: 137 (×2, 100% Se), 142 (×2, 76% V), 198 (100% Se), 292 (76% V).", "Each element's frequency in cm⁻¹, if one of its atoms moved in every primitive cell, all in step, with the other atoms held, as a root mean square over sites and directions: V 178 and Se 134. That leaves out the forces between an atom and its own copies, the nearest 3.5 Å away, so an atom that moved alone could be far faster. The root mean square of all the frequencies at Γ, with the three acoustic ones as zero, is 150 cm⁻¹."]}, "run_times": {"this_calculation": ["VASP, LAK forces in one displaced cell for Γ phonons, 4 runs (3 atoms, 3,610 k-points, spin-polarised): 27 to 48 min each on 16 vCPUs (AMD EPYC), summing to 2.6 h."]}}